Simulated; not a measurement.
{"formula": "K2ZnCr4O14·2H2O", "space_group": "P-1", "property": "infrared spectrum", "method": {"name": "r²SCAN, from the harmonic vibrations at Γ and the Born charges", "program": "dft", "known_error": "In our tests of r²SCAN on 200 measured infrared and Raman lines of 41 crystals, half of the frequencies were within 1.6% and nine in ten within 7%, soft ones worst, but no intensity was compared with a measurement."}, "notes": ["By symmetry, the optical modes are 39Ag, seen in Raman spectra alone; and 39Au, seen in infrared spectra alone.", "Only a few kinds of bond are examined in naming a mode's motion, so it may also stretch others.", "The lines are at their harmonic, transverse frequencies. Stability away from Γ wasn't calculated. Intensities are areas, averaged over directions and for a mole of the formula as it's written. A relative one has the largest as 100, and is null where symmetry forbids the line. Only the main shares of the kinetic energy are given.", "Harmonic stretches of bonds to H lie several per cent above the real ones.", "The remaining notes are on the crystal's structure and ground state.", "In a chromate or an alkali metal's vanadate, the gap in r²SCAN can be too wide, as four were by 15 to 23% in our tests."], "caution": "Some of these results are doubtful; see the notes after them.", "structure": {"cell": {"a": 6.731, "b": 7.709, "c": 7.868, "alpha": 88.41, "beta": 80.95, "gamma": 64.11}, "sites": [["K", "2i", 0.2953, 0.2568, 0.3266], ["Zn", "1a", 0, 0, 0], ["Cr", "2i", 0.2552, 0.7972, 0.3388], ["Cr", "2i", 0.2776, 0.4964, 0.8408], ["O", "2i", 0.0291, 0.788, 0.4264], ["O", "2i", 0.151, 0.478, 0.6924], ["O", "2i", 0.166, 0.7132, 0.9259], ["O", "2i", 0.2045, 0.9516, 0.1863], ["O", "2i", 0.2426, 0.0475, 0.8323], ["O", "2i", 0.2815, 0.3407, 0.9831], ["O", "2i", 0.37, 0.8565, 0.4748], ["O", "2i", 0.4418, 0.5628, 0.2516], ["H", "2i", 0.1813, 0.0995, 0.7276], ["H", "2i", 0.2595, 0.1525, 0.8872]], "relaxed_in": "r²SCAN", "starting_structure": "a measured one from the Crystallography Open Database"}, "values": {"infrared_active_lines": 39, "strongest_line_cm-1": 750, "its_intensity_km_per_mol": 3895, "total_intensity_km_per_mol": 16553, "highest_polar_longitudinal_frequency_cm-1": 3554, "lines": [{"frequency_cm-1": 53, "symmetry": "Ag", "relative_intensity": null, "raman_active": true, "kinetic_energy": "O 62%, Cr 30%"}, {"frequency_cm-1": 59, "symmetry": "Ag", "relative_intensity": null, "raman_active": true, "kinetic_energy": "O 52%, Cr 37%"}, {"frequency_cm-1": 63, "symmetry": "Au", "relative_intensity": 0, "raman_active": false, "kinetic_energy": "O 66%, Cr 20%"}, {"frequency_cm-1": 74, "symmetry": "Au", "relative_intensity": 1, "raman_active": false, "kinetic_energy": "O 70%, K 21%"}, {"frequency_cm-1": 75, "symmetry": "Ag", "relative_intensity": null, "raman_active": true, "kinetic_energy": "K 46%, O 32%, Cr 21%"}, {"frequency_cm-1": 80, "symmetry": "Ag", "relative_intensity": null, "raman_active": true, "kinetic_energy": "O 55%, K 24%, Cr 21%"}, {"frequency_cm-1": 80, "symmetry": "Au", "relative_intensity": 2, "raman_active": false, "kinetic_energy": "K 68%, O 22%"}, {"frequency_cm-1": 85, "symmetry": "Ag", "relative_intensity": null, "raman_active": true, "kinetic_energy": "O 75%, Cr 15%"}, {"frequency_cm-1": 90, "symmetry": "Au", "relative_intensity": 0, "raman_active": false, "kinetic_energy": "O 49%, Cr 25%, K 16%"}, {"frequency_cm-1": 93, "symmetry": "Ag", "relative_intensity": null, "raman_active": true, "kinetic_energy": "O 60%, K 21%, Cr 17%"}, {"frequency_cm-1": 96, "symmetry": "Ag", "relative_intensity": null, "raman_active": true, "kinetic_energy": "K 64%, O 28%"}, {"frequency_cm-1": 108, "symmetry": "Au", "relative_intensity": 2, "raman_active": false, "kinetic_energy": "K 50%, O 40%"}, {"frequency_cm-1": 111, "symmetry": "Au", "relative_intensity": 2, "raman_active": false, "kinetic_energy": "O 46%, Zn 33%"}, {"frequency_cm-1": 114, "symmetry": "Ag", "relative_intensity": null, "raman_active": true, "kinetic_energy": "O 43%, Cr 30%, K 26%"}, {"frequency_cm-1": 123, "symmetry": "Ag", "relative_intensity": null, "raman_active": true, "kinetic_energy": "O 60%, Cr 21%, K 20%"}, {"frequency_cm-1": 123, "symmetry": "Au", "relative_intensity": 0, "raman_active": false, "kinetic_energy": "O 66%"}, {"frequency_cm-1": 124, "symmetry": "Ag", "relative_intensity": null, "raman_active": true, "kinetic_energy": "O 49%, K 44%"}, {"frequency_cm-1": 127, "symmetry": "Au", "relative_intensity": 3, "raman_active": false, "kinetic_energy": "O 43%, K 43%"}, {"frequency_cm-1": 137, "symmetry": "Au", "relative_intensity": 1, "raman_active": false, "kinetic_energy": "O 47%, K 29%"}, {"frequency_cm-1": 145, "symmetry": "Ag", "relative_intensity": null, "raman_active": true, "kinetic_energy": "O 76%, K 16%"}, {"frequency_cm-1": 150, "symmetry": "Au", "relative_intensity": 0, "raman_active": false, "kinetic_energy": "O 55%, Zn 30%"}, {"frequency_cm-1": 156, "symmetry": "Ag", "relative_intensity": null, "raman_active": true, "kinetic_energy": "O 81%"}, {"frequency_cm-1": 177, "symmetry": "Au", "relative_intensity": 3, "raman_active": false, "kinetic_energy": "O 52%, Zn 36%"}, {"frequency_cm-1": 180, "symmetry": "Au", "relative_intensity": 3, "raman_active": false, "kinetic_energy": "Zn 51%, O 44%"}, {"frequency_cm-1": 187, "symmetry": "Ag", "relative_intensity": null, "raman_active": true, "kinetic_energy": "O 79%", "motion": "shifts H₂O groups"}, {"frequency_cm-1": 207, "symmetry": "Au", "relative_intensity": 2, "raman_active": false, "kinetic_energy": "O 65%, Zn 22%"}, {"frequency_cm-1": 226, "symmetry": "Ag", "relative_intensity": null, "raman_active": true, "kinetic_energy": "O 82%", "motion": "shifts H₂O groups"}, {"frequency_cm-1": 231, "symmetry": "Au", "relative_intensity": 2, "raman_active": false, "kinetic_energy": "O 81%"}, {"frequency_cm-1": 233, "symmetry": "Ag", "relative_intensity": null, "raman_active": true, "kinetic_energy": "O 81%, Cr 18%"}, {"frequency_cm-1": 237, "symmetry": "Au", "relative_intensity": 1, "raman_active": false, "kinetic_energy": "O 79%"}, {"frequency_cm-1": 242, "symmetry": "Ag", "relative_intensity": null, "raman_active": true, "kinetic_energy": "O 84%, Cr 15%"}, {"frequency_cm-1": 249, "symmetry": "Au", "relative_intensity": 0, "raman_active": false, "kinetic_energy": "O 84%, Cr 15%"}, {"frequency_cm-1": 257, "symmetry": "Ag", "relative_intensity": null, "raman_active": true, "kinetic_energy": "O 85%"}, {"frequency_cm-1": 270, "symmetry": "Au", "relative_intensity": 1, "raman_active": false, "kinetic_energy": "O 73%, Cr 20%"}, {"frequency_cm-1": 312, "symmetry": "Ag", "relative_intensity": null, "raman_active": true, "kinetic_energy": "O 89%", "motion": "shifts H₂O groups"}, {"frequency_cm-1": 338, "symmetry": "Ag", "relative_intensity": null, "raman_active": true, "kinetic_energy": "O 98%"}, {"frequency_cm-1": 339, "symmetry": "Au", "relative_intensity": 0, "raman_active": false, "kinetic_energy": "O 93%"}, {"frequency_cm-1": 351, "symmetry": "Au", "relative_intensity": 3, "raman_active": false, "kinetic_energy": "O 78%"}, {"frequency_cm-1": 364, "symmetry": "Au", "relative_intensity": 2, "raman_active": false, "kinetic_energy": "O 76%, Cr 21%"}, {"frequency_cm-1": 370, "symmetry": "Ag", "relative_intensity": null, "raman_active": true, "kinetic_energy": "O 86%"}, {"frequency_cm-1": 371, "symmetry": "Au", "relative_intensity": 1, "raman_active": false, "kinetic_energy": "O 82%"}, {"frequency_cm-1": 380, "symmetry": "Au", "relative_intensity": 1, "raman_active": false, "kinetic_energy": "O 75%, Cr 25%"}, {"frequency_cm-1": 380, "symmetry": "Ag", "relative_intensity": null, "raman_active": true, "kinetic_energy": "O 80%, Cr 20%"}, {"frequency_cm-1": 385, "symmetry": "Au", "relative_intensity": 2, "raman_active": false, "kinetic_energy": "O 84%"}, {"frequency_cm-1": 387, "symmetry": "Ag", "relative_intensity": null, "raman_active": true, "kinetic_energy": "O 79%, Cr 20%"}, {"frequency_cm-1": 392, "symmetry": "Ag", "relative_intensity": null, "raman_active": true, "kinetic_energy": "O 83%, Cr 17%"}, {"frequency_cm-1": 406, "symmetry": "Ag", "relative_intensity": null, "raman_active": true, "kinetic_energy": "O 87%"}, {"frequency_cm-1": 410, "symmetry": "Au", "relative_intensity": 0, "raman_active": false, "kinetic_energy": "O 85%"}, {"frequency_cm-1": 420, "symmetry": "Au", "relative_intensity": 0, "raman_active": false, "kinetic_energy": "O 86%"}, {"frequency_cm-1": 424, "symmetry": "Ag", "relative_intensity": null, "raman_active": true, "kinetic_energy": "O 82%, Cr 17%"}, {"frequency_cm-1": 501, "symmetry": "Au", "relative_intensity": 10, "raman_active": false, "kinetic_energy": "H 90%", "motion": "turns H₂O groups"}, {"frequency_cm-1": 511, "symmetry": "Ag", "relative_intensity": null, "raman_active": true, "kinetic_energy": "H 89%", "motion": "turns H₂O groups"}, {"frequency_cm-1": 605, "symmetry": "Au", "relative_intensity": 2, "raman_active": false, "kinetic_energy": "O 65%, Cr 35%", "motion": "stretches Cr–O"}, {"frequency_cm-1": 611, "symmetry": "Ag", "relative_intensity": null, "raman_active": true, "kinetic_energy": "O 64%, Cr 36%", "motion": "stretches Cr–O"}, {"frequency_cm-1": 750, "symmetry": "Au", "relative_intensity": 100, "raman_active": false, "kinetic_energy": "O 62%, H 23%, Cr 16%", "motion": "stretches Cr–O"}, {"frequency_cm-1": 768, "symmetry": "Ag", "relative_intensity": null, "raman_active": true, "kinetic_energy": "O 63%, Cr 19%, H 18%", "motion": "stretches Cr–O"}, {"frequency_cm-1": 781, "symmetry": "Ag", "relative_intensity": null, "raman_active": true, "kinetic_energy": "H 71%, O 24%", "motion": "turns H₂O groups"}, {"frequency_cm-1": 801, "symmetry": "Au", "relative_intensity": 2, "raman_active": false, "kinetic_energy": "H 69%, O 26%", "motion": "turns H₂O groups"}, {"frequency_cm-1": 863, "symmetry": "Ag", "relative_intensity": null, "raman_active": true, "kinetic_energy": "H 93%", "motion": "turns H₂O groups"}, {"frequency_cm-1": 865, "symmetry": "Au", "relative_intensity": 12, "raman_active": false, "kinetic_energy": "H 87%", "motion": "turns H₂O groups"}, {"frequency_cm-1": 922, "symmetry": "Ag", "relative_intensity": null, "raman_active": true, "kinetic_energy": "O 83%, Cr 16%", "motion": "stretches Cr–O"}, {"frequency_cm-1": 934, "symmetry": "Au", "relative_intensity": 18, "raman_active": false, "kinetic_energy": "O 80%", "motion": "stretches Cr–O"}, {"frequency_cm-1": 963, "symmetry": "Au", "relative_intensity": 23, "raman_active": false, "kinetic_energy": "O 85%, Cr 15%", "motion": "stretches Cr–O"}, {"frequency_cm-1": 966, "symmetry": "Ag", "relative_intensity": null, "raman_active": true, "kinetic_energy": "O 75%, Cr 24%", "motion": "stretches Cr–O"}, {"frequency_cm-1": 982, "symmetry": "Ag", "relative_intensity": null, "raman_active": true, "kinetic_energy": "O 76%, Cr 24%", "motion": "stretches Cr–O"}, {"frequency_cm-1": 991, "symmetry": "Ag", "relative_intensity": null, "raman_active": true, "kinetic_energy": "O 81%, Cr 18%", "motion": "stretches Cr–O"}, {"frequency_cm-1": 996, "symmetry": "Au", "relative_intensity": 6, "raman_active": false, "kinetic_energy": "O 76%, Cr 22%", "motion": "stretches Cr–O"}, {"frequency_cm-1": 997, "symmetry": "Au", "relative_intensity": 27, "raman_active": false, "kinetic_energy": "O 72%, Cr 27%", "motion": "stretches Cr–O"}, {"frequency_cm-1": 1009, "symmetry": "Au", "relative_intensity": 29, "raman_active": false, "kinetic_energy": "O 68%, Cr 31%", "motion": "stretches Cr–O"}, {"frequency_cm-1": 1020, "symmetry": "Au", "relative_intensity": 23, "raman_active": false, "kinetic_energy": "O 66%, Cr 33%", "motion": "stretches Cr–O"}, {"frequency_cm-1": 1021, "symmetry": "Ag", "relative_intensity": null, "raman_active": true, "kinetic_energy": "O 65%, Cr 32%", "motion": "stretches Cr–O"}, {"frequency_cm-1": 1032, "symmetry": "Ag", "relative_intensity": null, "raman_active": true, "kinetic_energy": "O 69%, Cr 31%", "motion": "stretches Cr–O"}, {"frequency_cm-1": 1632, "symmetry": "Au", "relative_intensity": 7, "raman_active": false, "kinetic_energy": "H 94%", "motion": "bends H₂O groups"}, {"frequency_cm-1": 1635, "symmetry": "Ag", "relative_intensity": null, "raman_active": true, "kinetic_energy": "H 94%", "motion": "bends H₂O groups"}, {"frequency_cm-1": 3322, "symmetry": "Ag", "relative_intensity": null, "raman_active": true, "kinetic_energy": "H 94%", "motion": "stretches O–H"}, {"frequency_cm-1": 3324, "symmetry": "Au", "relative_intensity": 90, "raman_active": false, "kinetic_energy": "H 94%", "motion": "stretches O–H"}, {"frequency_cm-1": 3543, "symmetry": "Au", "relative_intensity": 40, "raman_active": false, "kinetic_energy": "H 94%", "motion": "stretches O–H"}, {"frequency_cm-1": 3544, "symmetry": "Ag", "relative_intensity": null, "raman_active": true, "kinetic_energy": "H 94%", "motion": "stretches O–H"}]}, "ground_state": {"method": "r²SCAN", "program": "dft", "energy_above_hull_meV_per_atom": 0, "magnetic_order": "none"}, "notes_on_the_results": {"notes": ["The second strongest line, at 3324 cm⁻¹, is 90% as strong as the strongest, so a small error could make them change places.", "The Born charges, as means over directions and each element's atoms, are 1.37 for K, 2.77 for Zn, 2.97 for Cr, −1.24 for O and 0.60 for H. A line's dipole needn't follow from the mean Born charges, since their principal values run from 1.98 to 3.54 for Zn, from 2.18 to 3.86 for Cr, from −3.97 to −0.32 for O and from 0.19 to 1.32 for H."]}, "run_times": {"this_property": ["r²SCAN DFPT Γ-point phonons, permittivity and Born charges with their ground state (27 atoms, 48 k-points, further k-points of its own for the field's response): 66 s on 16 vCPUs (AMD EPYC)."]}}